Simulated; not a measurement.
{"formula": "C17H15NO3", "space_group": "P-1", "property": "refractive index and optical absorption", "method": {"name": "r²SCAN+rVV10 by independent particles, moved to HSE06's gap, without excitons, local fields, phonons or spin–orbit coupling", "program": "dft", "known_error": "In our tests on three crystals of molecules or rare-gas atoms the refractive index was 6 to 9% too high, partly because their relaxed cells are denser than the measured ones."}, "notes": ["Local fields, which are strong in a molecule or a molecular ion, would lower the index most along its bonds, and can halve the birefringence, though they hardly changed a carbonate's.", "The onsets rest on HSE06's gap, which is too narrow in such crystals, and leave out excitons, which lower a real edge and so take back much of that error, or reverse it. In our two tests, that gap lay 0.3 and 0.4 eV above the measured edge of absorption.", "Coordinates of k are in the reciprocal axes of the conventional cell.", "The remaining notes are on the crystal's structure and ground state.", "In a crystal of molecules, the gap in r²SCAN+rVV10 was typically 35 to 45% narrower than by G₀W₀ in our tests."], "values": {"refractive_index_at_long_wavelengths": 1.84, "electronic_permittivity": 3.4, "refractive_index_at_589_nm": 1.93, "refractive_index_at_589_nm_by_polarisation": {"nearly perpendicular to the bc plane": 1.72, "at 31° from b": 1.96, "at 47° from c": 2.08}, "birefringence_at_long_wavelengths": 0.296, "birefringence_at_589_nm": 0.363, "abbe_number": 12, "onset_of_direct_absorption_at_1_per_μm_eV": 3.29, "onset_above_band_gap_eV": 0.15, "onset_of_direct_absorption_at_10_per_μm_eV": 3.31, "direct_absorption_at_589_nm_per_μm": 0, "efficiency_of_an_ideal_solar_cell_0.5_μm_thick_by_direct_absorption_percent": 2.2}, "structure": {"cell": {"a": 7.779, "b": 8.216, "c": 12.362, "alpha": 106.58, "beta": 89.87, "gamma": 118.26}, "sites": [["C", "2i", 0.0014, 0.0507, 0.3455], ["C", "2i", 0.0685, 0.3388, 0.5501], ["C", "2i", 0.1067, 0.7486, 0.5244], ["C", "2i", 0.1399, 0.8908, 0.6287], ["C", "2i", 0.175, 0.1376, 0.4208], ["C", "2i", 0.169, 0.4365, 0.2333], ["C", "2i", 0.1745, 0.2837, 0.148], ["C", "2i", 0.2129, 0.2851, 0.5234], ["C", "2i", 0.1958, 0.6014, 0.2116], ["C", "2i", 0.2073, 0.2974, 0.041], ["C", "2i", 0.2288, 0.6159, 0.1024], ["C", "2i", 0.2361, 0.4646, 0.0151], ["C", "2i", 0.2742, 0.4864, 0.9071], ["C", "2i", 0.2872, 0.7968, 0.9746], ["C", "2i", 0.2981, 0.6517, 0.8878], ["C", "2i", 0.314, 0.9732, 0.7163], ["C", "2i", 0.4035, 0.3816, 0.6026], ["H", "2i", -0.0233, 0.9403, 0.2648], ["H", "2i", 0.0957, 0.4529, 0.6297], ["H", "2i", 0.1433, 0.4231, 0.3174], ["H", "2i", 0.1555, 0.1558, 0.1667], ["H", "2i", 0.191, 0.7195, 0.276], ["H", "2i", 0.2165, 0.7038, 0.5038], ["H", "2i", 0.2138, 0.1826, 0.9742], ["H", "2i", 0.2848, 0.0928, 0.3998], ["H", "2i", 0.2856, 0.3724, 0.8425], ["H", "2i", 0.3052, 0.9301, 0.9644], ["H", "2i", 0.3282, 0.6759, 0.8066], ["H", "2i", 0.3858, 0.3188, 0.6717], ["H", "2i", 0.459, 0.5381, 0.6421], ["H", "2i", 0.4418, 0.0224, 0.25], ["H", "2i", 0.5164, 0.362, 0.5575], ["O", "2i", 0.2581, 0.9249, 0.1597], ["O", "2i", 0.3382, 0.0883, 0.8109], ["O", "2i", 0.4402, 0.9089, 0.685], ["N", "2i", 0.2575, 0.7811, 0.0785]], "relaxed_in": "r²SCAN+rVV10", "starting_structure": "a measured one from the Crystallography Open Database"}, "ground_state": {"method": "r²SCAN+rVV10", "program": "dft", "energy_above_hull_meV_per_atom": 209, "magnetic_order": "none"}, "notes_on_the_results": {"notes": ["Every transition is moved up by 0.70 eV, which makes the least direct gap 3.29 eV, as in HSE06. The band gap in HSE06 is 3.14 eV, and without phonons nothing is absorbed between the two.", "The transition across r²SCAN+rVV10's least direct gap, at a point near k = (−0.63, 0.25, 0.28), is weak: its Kane energy 2|p|²/m is 0.23 eV, as a mean over polarisations. The first transition at that point whose mean Kane energy is 1 eV or more lies 1.46 eV higher. But absorption is strong just above that gap, so the transition across the least direct gap doesn't describe the edge.", "Some polarisation reaches 1 per μm at 3.29 eV, and at 4.33 eV all of them do, a spread of 1.04 eV. The first polarisation lies at 47° from b and the last at 12° from a, 66° apart.", "Up to 10 eV, the mean ε₂, smoothed by 0.1 eV, has 5 peaks, of which the lowest in energy and the most prominent are 1.6 at 3.7 eV, 7.8 at 4.9 eV, 3.8 at 6.1 eV and 1.2 at 7.1 eV.", "Sunlight (AM1.5G) offers 1.2 mA/cm² above the band gap of 3.14 eV, of which a film 500 nm thick on a mirror, with no reflection at its front, absorbs 0.9 by direct transitions. With only the radiative loss of a perfect absorber with that gap, a film's efficiency would be 2.2%.", "The remaining notes are on the crystal's structure and ground state.", "Its volume ends 8% smaller than in the measured structure from which it began. The calculation leaves out thermal and zero-point expansion."]}, "run_times": {"this_property": ["HSE06 single point with band energies (72 atoms, 18 k-points, bands at 7 k-points): 34 s on 32 vCPUs (AMD EPYC).", "r²SCAN+rVV10 single point with independent-particle optics (72 atoms, 32 k-points, 271 bands, k·p interpolation between the k-points): 57 s on 16 vCPUs (Intel Xeon).", "r²SCAN+rVV10 single point with independent-particle optics (72 atoms, 32 k-points, 1 k-point for the optics, 99 empty bands): 30 s on 16 vCPUs (AMD EPYC).", "Together these used 41 vCPU-minutes."]}}